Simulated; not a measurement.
{"material": "amorphous Sr₀.₉Lu₀.₁O₁.₀₅ on 4H-SiC", "family": "amorphous insulators on GaN and silicon carbide", "design": {"channel": "4H-SiC", "host": "Sr", "guest": "Lu", "share": 0.1, "nitrogen": 0}, "what": "one periodic stack of amorphous Sr₀.₉Lu₀.₁O₁.₀₅ and 4H-SiC(0001), with two interfaces", "formula": "Lu4Sr40C120H24O58Si120", "method": "Quenched from the melt with the learned potential PET-MAD, and partly relaxed in r²SCAN with the channel's inner planes held. The barriers use this stack's line-up, HSE06 edges for the channel, and dielectric-dependent PBE0 edges for the vibrating glass. The channel is two mirrored halves, whose backs are capped with hydrogen and face each other across a gap.", "check_against_measurements": {"summary": "Barriers for holes were compared with 18 photoemission values from three groups, mostly of simple oxides on GaN. A change of insulator within one group's values was 0.63 eV off, against 1.03 eV for predicting no change, but among the metal oxides alone it was hardly better than predicting no change. Barriers for electrons failed the same check (1.6 eV off, no better than no change), and oxynitrides, the interface's own dipole and the other properties are unchecked.", "properties": {"barrier for holes": {"bar": "missed, with an error in a change of 0.63 eV, where 0.5 was allowed and predicting no change gives 1.03", "least_change_taken_as_resolved": "0.65 eV"}}, "failed": {"barrier for electrons": "an error in a change of 1.63 eV, against a bar of 0.50 and 1.60 for predicting no change"}}, "known_limit": "Against 12 measured cases on GaN and SiC, ten of this method's conduction edges were within about 0.8 eV, as often high as low. MgO's was about 3 eV too low, and that of an oxide of Al and Ti 1.5 eV too high. So a change in the barrier for electrons between insulators was no better than predicting none.", "caveats": ["By our own rule, a cell is partly crystallised if its cations' strongest Bragg peak is over half a perfect crystal's. Glassy ones have 0.15 to 0.4 of it, and some lie between.", "The hybrid's gaps of these glasses can miss those of real films by about 2 eV either way. Silica's is 9.9 eV against a measured 8.9 (Afanas'ev and Stesmans, 2000), and MgO's barriers on GaN are 2.3 eV for holes and 0.1 for electrons, against a measured 1.2 and 2.8 (Supardan and colleagues, 2019)."], "quench_ps": 13.8, "partly_crystallised": false, "strongest_bragg_peak_of_the_cations": 0.402, "barriers_ev": {"electrons": -0.127, "holes": 1.34}, "r2scan_gap_at_one_k_point_ev": 1.756, "largest_force_left_ev_angstrom": 0.334, "structure_from_learned_potential": {"lattice_angstrom": [[9.228, 5.328, 0.0], [-9.228, 5.328, 0.0], [0.0, 0.0, 49.221]], "sites_fractional": [["Si", 0.9993, 0.5003, 0.5592], ["Si", 0.1683, 0.8374, 0.5594], ["Si", 0.0006, 0.0018, 0.5489], ["Si", 0.1663, 0.3338, 0.5578], ["Si", 0.3305, 0.6649, 0.5585], ["Si", 0.3351, 0.1643, 0.5577], ["Si", 0.5027, 0.5025, 0.5585], ["Si", 0.6692, 0.8354, 0.5583], ["Si", 0.4984, 0.9973, 0.5574], ["Si", 0.6661, 0.3322, 0.5488], ["Si", 0.8299, 0.6678, 0.558], ["Si", 0.8349, 0.1699, 0.5567], ["C", 0.1642, 0.6681, 0.5454], ["C", 0.3329, 0.9994, 0.5442], ["C", 0.1697, 0.1683, 0.5439], ["C", 0.334, 0.499, 0.5449], ["C", 0.5005, 0.8319, 0.5447], ["C", 0.4991, 0.3336, 0.5441], ["C", 0.6665, 0.6681, 0.5443], ["C", 0.8333, 0.0023, 0.5435], ["C", 0.6664, 0.1653, 0.5433], ["C", 0.8336, 0.5015, 0.5446], ["C", 0.9996, 0.8327, 0.5444], ["C", 0.0012, 0.336, 0.5443], ["Si", 0.1668, 0.6671, 0.5067], ["Si", 0.3328, 0.9989, 0.5061], ["Si", 0.1678, 0.1676, 0.5051], ["Si", 0.3336, 0.5007, 0.5064], ["Si", 0.4992, 0.832, 0.5064], ["Si", 0.4991, 0.3335, 0.5051], ["Si", 0.6658, 0.667, 0.5061], ["Si", 0.8325, 0.0, 0.5049], ["Si", 0.6664, 0.1657, 0.5048], ["Si", 0.8343, 0.501, 0.5053], ["Si", 0.0001, 0.8325, 0.5053], ["Si", 0.001, 0.3349, 0.5061], ["C", 0.1667, 0.5, 0.4929], ["C", 0.3333, 0.8333, 0.4929], ["C", 0.1667, 1.0, 0.4929], ["C", 0.3333, 0.3333, 0.4929], ["C", 0.5, 0.6667, 0.4929], ["C", 0.5, 0.1667, 0.4929], ["C", 0.6667, 0.5, 0.4929], ["C", 0.8333, 0.8333, 0.4929], ["C", 0.6667, 1.0, 0.4929], ["C", 0.8333, 0.3333, 0.4929], ["C", 0.0, 0.6667, 0.4929], ["C", 0.0, 0.1667, 0.4929], ["Si", 0.1667, 0.5, 0.4545], ["Si", 0.3333, 0.8333, 0.4545], ["Si", 0.1667, 1.0, 0.4545], ["Si", 0.3333, 0.3333, 0.4545], ["Si", 0.5, 0.6667, 0.4545], ["Si", 0.5, 0.1667, 0.4545], ["Si", 0.6667, 0.5, 0.4545], ["Si", 0.8333, 0.8333, 0.4545], ["Si", 0.6667, 1.0, 0.4545], ["Si", 0.8333, 0.3333, 0.4545], ["Si", 0.0, 0.6667, 0.4545], ["Si", 0.0, 0.1667, 0.4545], ["C", 0.1667, 0.6667, 0.4416], ["C", 0.3333, 0.0, 0.4416], ["C", 0.1667, 0.1667, 0.4416], ["C", 0.3333, 0.5, 0.4416], ["C", 0.5, 0.8333, 0.4416], ["C", 0.5, 0.3333, 0.4416], ["C", 0.6667, 0.6667, 0.4416], ["C", 0.8333, 0.0, 0.4416], ["C", 0.6667, 0.1667, 0.4416], ["C", 0.8333, 0.5, 0.4416], ["C", 0.0, 0.8333, 0.4416], ["C", 0.0, 0.3333, 0.4416], ["Si", 0.1667, 0.6667, 0.4033], ["Si", 0.3333, 0.0, 0.4033], ["Si", 0.1667, 0.1667, 0.4033], ["Si", 0.3333, 0.5, 0.4033], ["Si", 0.5, 0.8333, 0.4033], ["Si", 0.5, 0.3333, 0.4033], ["Si", 0.6667, 0.6667, 0.4033], ["Si", 0.8333, 0.0, 0.4033], ["Si", 0.6667, 0.1667, 0.4033], ["Si", 0.8333, 0.5, 0.4033], ["Si", 0.0, 0.8333, 0.4033], ["Si", 0.0, 0.3333, 0.4033], ["C", 1.0, 0.5, 0.3906], ["C", 0.1667, 0.8333, 0.3906], ["C", 0.0, 0.0, 0.3906], ["C", 0.1667, 0.3333, 0.3906], ["C", 0.3333, 0.6667, 0.3906], ["C", 0.3333, 0.1667, 0.3906], ["C", 0.5, 0.5, 0.3906], ["C", 0.6667, 0.8333, 0.3906], ["C", 0.5, 1.0, 0.3906], ["C", 0.6667, 0.3333, 0.3906], ["C", 0.8333, 0.6667, 0.3906], ["C", 0.8333, 0.1667, 0.3906], ["Si", 1.0, 0.5, 0.3521], ["Si", 0.1667, 0.8333, 0.3521], ["Si", 0.0, 0.0, 0.3521], ["Si", 0.1667, 0.3333, 0.3521], ["Si", 0.3333, 0.6667, 0.3521], ["Si", 0.3333, 0.1667, 0.3521], ["Si", 0.5, 0.5, 0.3521], ["Si", 0.6667, 0.8333, 0.3521], ["Si", 0.5, 1.0, 0.3521], ["Si", 0.6667, 0.3333, 0.3521], ["Si", 0.8333, 0.6667, 0.3521], ["Si", 0.8333, 0.1667, 0.3521], ["C", 0.1667, 0.6667, 0.3393], ["C", 0.3333, 0.0, 0.3393], ["C", 0.1667, 0.1667, 0.3393], ["C", 0.3333, 0.5, 0.3393], ["C", 0.5, 0.8333, 0.3393], ["C", 0.5, 0.3333, 0.3393], ["C", 0.6667, 0.6667, 0.3393], ["C", 0.8333, 0.0, 0.3393], ["C", 0.6667, 0.1667, 0.3393], ["C", 0.8333, 0.5, 0.3393], ["C", 0.0, 0.8333, 0.3393], ["C", 0.0, 0.3333, 0.3393], ["H", 0.1667, 0.6667, 0.3176], ["H", 0.3333, 0.0, 0.3176], ["H", 0.1667, 0.1667, 0.3176], ["H", 0.3333, 0.5, 0.3176], ["H", 0.5, 0.8333, 0.3176], ["H", 0.5, 0.3333, 0.3176], ["H", 0.6667, 0.6667, 0.3176], ["H", 0.8333, 0.0, 0.3176], ["H", 0.6667, 0.1667, 0.3176], ["H", 0.8333, 0.5, 0.3176], ["H", 0.0, 0.8333, 0.3176], ["H", 0.0, 0.3333, 0.3176], ["Si", 0.0041, 0.5095, 0.9992], ["Si", 0.1727, 0.8395, 0.9982], ["Si", 0.9981, 0.0017, 0.9978], ["Si", 0.1613, 0.3299, 0.9971], ["Si", 0.3321, 0.6673, 0.9971], ["Si", 0.3346, 0.1699, 0.9995], ["Si", 0.5008, 0.4979, 0.9965], ["Si", 0.6629, 0.8358, 0.9984], ["Si", 0.5, 0.0072, 0.999], ["Si", 0.6735, 0.337, 0.9993], ["Si", 0.8343, 0.6696, 0.0075], ["Si", 0.8321, 0.1679, 0.0087], ["C", 0.1695, 0.6711, 0.0122], ["C", 0.3341, 0.0036, 0.013], ["C", 0.1635, 0.1666, 0.0119], ["C", 0.3325, 0.4986, 0.0103], ["C", 0.4982, 0.8357, 0.0116], ["C", 0.505, 0.3367, 0.012], ["C", 0.6652, 0.6686, 0.0117], ["C", 0.8322, 0.9996, 0.0126], ["C", 0.6667, 0.1694, 0.014], ["C", 0.8362, 0.5037, 0.0136], ["C", 0.0021, 0.8372, 0.0121], ["C", 0.9995, 0.3376, 0.0125], ["Si", 0.1682, 0.6681, 0.0505], ["Si", 0.3334, 0.0001, 0.0508], ["Si", 0.1665, 0.1671, 0.0503], ["Si", 0.3332, 0.4991, 0.0496], ["Si", 0.4986, 0.8332, 0.0502], ["Si", 0.5004, 0.334, 0.0504], ["Si", 0.6647, 0.6662, 0.0512], ["Si", 0.8331, 0.9992, 0.0517], ["Si", 0.6651, 0.1667, 0.0522], ["Si", 0.8338, 0.5002, 0.052], ["Si", 0.002, 0.8351, 0.0514], ["Si", 0.0015, 0.3352, 0.0516], ["C", 0.1667, 0.5, 0.0638], ["C", 0.3333, 0.8333, 0.0638], ["C", 0.1667, 1.0, 0.0638], ["C", 0.3333, 0.3333, 0.0638], ["C", 0.5, 0.6667, 0.0638], ["C", 0.5, 0.1667, 0.0638], ["C", 0.6667, 0.5, 0.0638], ["C", 0.8333, 0.8333, 0.0638], ["C", 0.6667, 1.0, 0.0638], ["C", 0.8333, 0.3333, 0.0638], ["C", 0.0, 0.6667, 0.0638], ["C", 0.0, 0.1667, 0.0638], ["Si", 0.1667, 0.5, 0.1023], ["Si", 0.3333, 0.8333, 0.1023], ["Si", 0.1667, 1.0, 0.1023], ["Si", 0.3333, 0.3333, 0.1023], ["Si", 0.5, 0.6667, 0.1023], ["Si", 0.5, 0.1667, 0.1023], ["Si", 0.6667, 0.5, 0.1023], ["Si", 0.8333, 0.8333, 0.1023], ["Si", 0.6667, 1.0, 0.1023], ["Si", 0.8333, 0.3333, 0.1023], ["Si", 0.0, 0.6667, 0.1023], ["Si", 0.0, 0.1667, 0.1023], ["C", 0.1667, 0.6667, 0.1151], ["C", 0.3333, 0.0, 0.1151], ["C", 0.1667, 0.1667, 0.1151], ["C", 0.3333, 0.5, 0.1151], ["C", 0.5, 0.8333, 0.1151], ["C", 0.5, 0.3333, 0.1151], ["C", 0.6667, 0.6667, 0.1151], ["C", 0.8333, 0.0, 0.1151], ["C", 0.6667, 0.1667, 0.1151], ["C", 0.8333, 0.5, 0.1151], ["C", 0.0, 0.8333, 0.1151], ["C", 0.0, 0.3333, 0.1151], ["Si", 0.1667, 0.6667, 0.1535], ["Si", 0.3333, 0.0, 0.1535], ["Si", 0.1667, 0.1667, 0.1535], ["Si", 0.3333, 0.5, 0.1535], ["Si", 0.5, 0.8333, 0.1535], ["Si", 0.5, 0.3333, 0.1535], ["Si", 0.6667, 0.6667, 0.1535], ["Si", 0.8333, 0.0, 0.1535], ["Si", 0.6667, 0.1667, 0.1535], ["Si", 0.8333, 0.5, 0.1535], ["Si", 0.0, 0.8333, 0.1535], ["Si", 0.0, 0.3333, 0.1535], ["C", 1.0, 0.5, 0.1661], ["C", 0.1667, 0.8333, 0.1661], ["C", 0.0, 0.0, 0.1661], ["C", 0.1667, 0.3333, 0.1661], ["C", 0.3333, 0.6667, 0.1661], ["C", 0.3333, 0.1667, 0.1661], ["C", 0.5, 0.5, 0.1661], ["C", 0.6667, 0.8333, 0.1661], ["C", 0.5, 1.0, 0.1661], ["C", 0.6667, 0.3333, 0.1661], ["C", 0.8333, 0.6667, 0.1661], ["C", 0.8333, 0.1667, 0.1661], ["Si", 1.0, 0.5, 0.2046], ["Si", 0.1667, 0.8333, 0.2046], ["Si", 0.0, 0.0, 0.2046], ["Si", 0.1667, 0.3333, 0.2046], ["Si", 0.3333, 0.6667, 0.2046], ["Si", 0.3333, 0.1667, 0.2046], ["Si", 0.5, 0.5, 0.2046], ["Si", 0.6667, 0.8333, 0.2046], ["Si", 0.5, 1.0, 0.2046], ["Si", 0.6667, 0.3333, 0.2046], ["Si", 0.8333, 0.6667, 0.2046], ["Si", 0.8333, 0.1667, 0.2046], ["C", 0.1667, 0.6667, 0.2174], ["C", 0.3333, 0.0, 0.2174], ["C", 0.1667, 0.1667, 0.2174], ["C", 0.3333, 0.5, 0.2174], ["C", 0.5, 0.8333, 0.2174], ["C", 0.5, 0.3333, 0.2174], ["C", 0.6667, 0.6667, 0.2174], ["C", 0.8333, 0.0, 0.2174], ["C", 0.6667, 0.1667, 0.2174], ["C", 0.8333, 0.5, 0.2174], ["C", 0.0, 0.8333, 0.2174], ["C", 0.0, 0.3333, 0.2174], ["H", 0.1667, 0.6667, 0.2392], ["H", 0.3333, 0.0, 0.2392], ["H", 0.1667, 0.1667, 0.2392], ["H", 0.3333, 0.5, 0.2392], ["H", 0.5, 0.8333, 0.2392], ["H", 0.5, 0.3333, 0.2392], ["H", 0.6667, 0.6667, 0.2392], ["H", 0.8333, 0.0, 0.2392], ["H", 0.6667, 0.1667, 0.2392], ["H", 0.8333, 0.5, 0.2392], ["H", 0.0, 0.8333, 0.2392], ["H", 0.0, 0.3333, 0.2392], ["Sr", 0.3414, 0.5599, 0.6846], ["O", 0.929, 0.7071, 0.6498], ["O", 0.7176, 0.9672, 0.904], ["Sr", 0.8156, 0.1988, 0.8771], ["Sr", 0.3296, 0.3275, 0.6224], ["Sr", 0.1597, 0.6739, 0.6248], ["Sr", 0.4579, 0.8988, 0.8114], ["O", 0.163, 0.8523, 0.5922], ["O", 0.3758, 0.6906, 0.8984], ["O", 0.9867, 0.151, 0.7733], ["O", 0.3276, 0.2721, 0.9051], ["O", 0.5127, 0.4987, 0.5912], ["O", 0.6016, 0.8357, 0.8384], ["O", 0.0124, 0.4368, 0.9031], ["O", 0.6321, 0.2425, 0.646], ["O", 0.0101, 0.8021, 0.9115], ["Sr", 0.7549, 0.7757, 0.6792], ["Sr", 0.829, 0.5425, 0.8882], ["Sr", 0.671, 0.0348, 0.6251], ["O", 0.3288, 0.6685, 0.964], ["O", 0.6691, 0.2852, 0.8985], ["Sr", 0.0937, 0.818, 0.69], ["O", 0.5174, 0.0394, 0.9671], ["Sr", 0.9006, 0.397, 0.6889], ["O", 0.2942, 0.2352, 0.7632], ["Lu", 0.1787, 0.3134, 0.7404], ["Sr", 0.3765, 0.0363, 0.625], ["Sr", 0.5233, 0.9616, 0.692], ["Sr", 0.0545, 0.139, 0.6821], ["O", 0.9855, 0.4936, 0.592], ["Sr", 0.2217, 0.2842, 0.8619], ["O", 0.9833, 0.27, 0.7169], ["O", 0.7077, 0.6902, 0.8808], ["O", 0.5931, 0.2465, 0.7784], ["Sr", 0.9613, 0.8913, 0.6173], ["Sr", 0.9906, 0.3131, 0.6203], ["Sr", 0.788, 0.1658, 0.75], ["O", 0.633, 0.2391, 0.7157], ["O", 0.959, 0.5981, 0.718], ["Sr", 0.1331, 0.6759, 0.9323], ["Sr", 0.315, 0.468, 0.9331], ["O", 0.1737, 0.8508, 0.9659], ["Lu", 0.5268, 0.7145, 0.75], ["O", 0.9585, 0.9198, 0.7082], ["Sr", 0.7263, 0.4967, 0.6259], ["Sr", 0.7487, 0.4647, 0.7461], ["Sr", 0.4736, 0.2903, 0.6819], ["O", 0.5286, 0.5254, 0.6548], ["O", 0.4247, 0.8397, 0.6484], ["Sr", 0.5086, 0.6897, 0.6201], ["O", 0.002, 0.5133, 0.9669], ["O", 0.7086, 0.342, 0.9678], ["O", 0.5061, 0.0048, 0.5895], ["O", 0.5615, 0.7634, 0.7088], ["Sr", 0.4936, 0.2199, 0.8626], ["O", 0.9138, 0.4534, 0.7833], ["O", 0.6911, 0.8503, 0.5908], ["O", 0.9778, 0.9867, 0.9654], ["O", 0.8253, 0.1634, 0.5888], ["Sr", 0.0242, 0.8799, 0.8647], ["O", 0.1597, 0.3174, 0.5904], ["Sr", 0.6785, 0.6631, 0.8297], ["O", 0.2437, 0.0815, 0.846], ["Sr", 0.3882, 0.0844, 0.7482], ["Sr", 0.9217, 0.8844, 0.7554], ["O", 0.245, 0.1177, 0.6539], ["O", 0.3208, 0.6558, 0.5911], ["Sr", 0.1422, 0.4286, 0.8011], ["Lu", 0.5837, 0.7907, 0.8792], ["Sr", 0.1528, 0.0794, 0.8011], ["O", 0.1162, 0.4702, 0.6571], ["O", 0.6515, 0.4265, 0.8308], ["Sr", 0.1732, 0.583, 0.863], ["Sr", 0.4787, 0.4045, 0.7907], ["O", 0.9142, 0.8691, 0.8165], ["Sr", 0.5286, 0.3016, 0.9364], ["O", 0.297, 0.541, 0.7522], ["O", 0.3457, 0.4357, 0.8251], ["Sr", 0.1699, 0.0403, 0.9351], ["Sr", 0.8216, 0.0379, 0.8152], ["O", 0.5133, 0.5011, 0.9637], ["O", 0.8492, 0.997, 0.6495], ["O", 0.1472, 0.8874, 0.7715], ["Sr", 0.509, 0.8755, 0.9375], ["O", 0.2312, 0.6782, 0.8133], ["O", 0.336, 0.1777, 0.9673], ["Sr", 0.8881, 0.296, 0.9431], ["O", 0.6603, 0.6323, 0.7638], ["O", 0.6657, 0.838, 0.9659], ["Lu", 0.7355, 0.3198, 0.8104], ["O", 0.3401, 0.1727, 0.59], ["Sr", 0.1635, 0.6863, 0.7485], ["Sr", 0.8085, 0.8191, 0.9308], ["O", 0.2872, 0.3301, 0.7038], ["O", 0.6046, 0.9161, 0.77], ["O", 0.6515, 0.1367, 0.8355], ["O", 0.3123, 0.8792, 0.7164], ["O", 0.0021, 0.6554, 0.8544], ["Sr", 0.0217, 0.696, 0.8074], ["O", 0.8353, 0.6724, 0.5903], ["O", 0.0013, 0.2607, 0.8402], ["O", 0.13, 0.318, 0.9648]]}, "structure_after_r2scan": {"lattice_angstrom": [[9.228, 5.328, 0.0], [-9.228, 5.328, 0.0], [0.0, 0.0, 49.221]], "sites_fractional": [["Si", 0.9971, 0.4977, 0.5588], ["Si", 0.1661, 0.8329, 0.5591], ["Si", 0.9991, 0.9999, 0.5487], ["Si", 0.1628, 0.3315, 0.5581], ["Si", 0.3312, 0.6636, 0.5587], ["Si", 0.3328, 0.1621, 0.5577], ["Si", 0.4996, 0.4989, 0.5586], ["Si", 0.6667, 0.8314, 0.5583], ["Si", 0.4988, 0.9976, 0.5575], ["Si", 0.6651, 0.3304, 0.5491], ["Si", 0.8262, 0.6638, 0.5578], ["Si", 0.8336, 0.1656, 0.5566], ["C", 0.1639, 0.6654, 0.5455], ["C", 0.3314, 0.997, 0.5444], ["C", 0.1678, 0.1668, 0.544], ["C", 0.3318, 0.4968, 0.545], ["C", 0.4996, 0.8312, 0.5449], ["C", 0.4977, 0.3312, 0.5441], ["C", 0.6636, 0.6648, 0.5442], ["C", 0.8314, 0.9983, 0.5433], ["C", 0.6661, 0.1642, 0.5433], ["C", 0.8323, 0.4998, 0.5442], ["C", 0.9978, 0.8306, 0.5447], ["C", 0.9987, 0.3333, 0.5442], ["Si", 0.167, 0.6665, 0.5068], ["Si", 0.3327, 0.9984, 0.5063], ["Si", 0.1675, 0.1673, 0.5051], ["Si", 0.3332, 0.5003, 0.5066], ["Si", 0.4991, 0.8318, 0.5066], ["Si", 0.4992, 0.333, 0.5052], ["Si", 0.6651, 0.6662, 0.5062], ["Si", 0.8324, 0.9995, 0.5048], ["Si", 0.6666, 0.1659, 0.5049], ["Si", 0.8336, 0.5003, 0.5052], ["Si", 0.9997, 0.8324, 0.5053], ["Si", 0.0006, 0.3344, 0.5062], ["C", 0.1667, 0.5, 0.4929], ["C", 0.3333, 0.8333, 0.4929], ["C", 0.1667, 1.0, 0.4929], ["C", 0.3333, 0.3333, 0.4929], ["C", 0.5, 0.6667, 0.4929], ["C", 0.5, 0.1667, 0.4929], ["C", 0.6667, 0.5, 0.4929], ["C", 0.8333, 0.8333, 0.4929], ["C", 0.6667, 1.0, 0.4929], ["C", 0.8333, 0.3333, 0.4929], ["C", 0.0, 0.6667, 0.4929], ["C", 0.0, 0.1667, 0.4929], ["Si", 0.1667, 0.5, 0.4545], ["Si", 0.3333, 0.8333, 0.4545], ["Si", 0.1667, 1.0, 0.4545], ["Si", 0.3333, 0.3333, 0.4545], ["Si", 0.5, 0.6667, 0.4545], ["Si", 0.5, 0.1667, 0.4545], ["Si", 0.6667, 0.5, 0.4545], ["Si", 0.8333, 0.8333, 0.4545], ["Si", 0.6667, 1.0, 0.4545], ["Si", 0.8333, 0.3333, 0.4545], ["Si", 0.0, 0.6667, 0.4545], ["Si", 0.0, 0.1667, 0.4545], ["C", 0.1667, 0.6667, 0.4416], ["C", 0.3333, 0.0, 0.4416], ["C", 0.1667, 0.1667, 0.4416], ["C", 0.3333, 0.5, 0.4416], ["C", 0.5, 0.8333, 0.4416], ["C", 0.5, 0.3333, 0.4416], ["C", 0.6667, 0.6667, 0.4416], ["C", 0.8333, 0.0, 0.4416], ["C", 0.6667, 0.1667, 0.4416], ["C", 0.8333, 0.5, 0.4416], ["C", 0.0, 0.8333, 0.4416], ["C", 0.0, 0.3333, 0.4416], ["Si", 0.1667, 0.6667, 0.4033], ["Si", 0.3333, 0.0, 0.4033], ["Si", 0.1667, 0.1667, 0.4033], ["Si", 0.3333, 0.5, 0.4033], ["Si", 0.5, 0.8333, 0.4033], ["Si", 0.5, 0.3333, 0.4033], ["Si", 0.6667, 0.6667, 0.4033], ["Si", 0.8333, 0.0, 0.4033], ["Si", 0.6667, 0.1667, 0.4033], ["Si", 0.8333, 0.5, 0.4033], ["Si", 0.0, 0.8333, 0.4033], ["Si", 0.0, 0.3333, 0.4033], ["C", 1.0, 0.5, 0.3906], ["C", 0.1667, 0.8333, 0.3906], ["C", 0.0, 0.0, 0.3906], ["C", 0.1667, 0.3333, 0.3906], ["C", 0.3333, 0.6667, 0.3906], ["C", 0.3333, 0.1667, 0.3906], ["C", 0.5, 0.5, 0.3906], ["C", 0.6667, 0.8333, 0.3906], ["C", 0.5, 1.0, 0.3906], ["C", 0.6667, 0.3333, 0.3906], ["C", 0.8333, 0.6667, 0.3906], ["C", 0.8333, 0.1667, 0.3906], ["Si", 1.0, 0.5, 0.3521], ["Si", 0.1667, 0.8333, 0.3521], ["Si", 0.0, 0.0, 0.3521], ["Si", 0.1667, 0.3333, 0.3521], ["Si", 0.3333, 0.6667, 0.3521], ["Si", 0.3333, 0.1667, 0.3521], ["Si", 0.5, 0.5, 0.3521], ["Si", 0.6667, 0.8333, 0.3521], ["Si", 0.5, 1.0, 0.3521], ["Si", 0.6667, 0.3333, 0.3521], ["Si", 0.8333, 0.6667, 0.3521], ["Si", 0.8333, 0.1667, 0.3521], ["C", 0.1667, 0.6667, 0.3393], ["C", 0.3333, 0.0, 0.3393], ["C", 0.1667, 0.1667, 0.3393], ["C", 0.3333, 0.5, 0.3393], ["C", 0.5, 0.8333, 0.3393], ["C", 0.5, 0.3333, 0.3393], ["C", 0.6667, 0.6667, 0.3393], ["C", 0.8333, 0.0, 0.3393], ["C", 0.6667, 0.1667, 0.3393], ["C", 0.8333, 0.5, 0.3393], ["C", 0.0, 0.8333, 0.3393], ["C", 0.0, 0.3333, 0.3393], ["H", 0.1667, 0.6667, 0.3176], ["H", 0.3333, 0.0, 0.3176], ["H", 0.1667, 0.1667, 0.3176], ["H", 0.3333, 0.5, 0.3176], ["H", 0.5, 0.8333, 0.3176], ["H", 0.5, 0.3333, 0.3176], ["H", 0.6667, 0.6667, 0.3176], ["H", 0.8333, 0.0, 0.3176], ["H", 0.6667, 0.1667, 0.3176], ["H", 0.8333, 0.5, 0.3176], ["H", 0.0, 0.8333, 0.3176], ["H", 0.0, 0.3333, 0.3176], ["Si", 0.0031, 0.508, 0.9997], ["Si", 0.1721, 0.8376, 0.9986], ["Si", 0.9973, 0.9996, 0.9984], ["Si", 0.161, 0.3285, 0.9978], ["Si", 0.3328, 0.6667, 0.9975], ["Si", 0.3334, 0.1685, 0.9995], ["Si", 0.5024, 0.4979, 0.9966], ["Si", 0.6633, 0.8364, 0.999], ["Si", 0.4997, 0.006, 0.9989], ["Si", 0.6724, 0.3368, 0.9992], ["Si", 0.8344, 0.6689, 0.0076], ["Si", 0.832, 0.1669, 0.009], ["C", 0.1695, 0.6697, 0.0124], ["C", 0.334, 0.0029, 0.0129], ["C", 0.1635, 0.1654, 0.0122], ["C", 0.3332, 0.498, 0.0103], ["C", 0.498, 0.8352, 0.0118], ["C", 0.5039, 0.3353, 0.0119], ["C", 0.6656, 0.6685, 0.0119], ["C", 0.8323, 0.9993, 0.0131], ["C", 0.6666, 0.169, 0.0138], ["C", 0.8352, 0.5028, 0.0136], ["C", 0.0022, 0.836, 0.0126], ["C", 0.9994, 0.3367, 0.0128], ["Si", 0.1681, 0.6679, 0.0505], ["Si", 0.3334, 0.9998, 0.0506], ["Si", 0.1664, 0.1667, 0.0503], ["Si", 0.3334, 0.4988, 0.0495], ["Si", 0.4985, 0.8333, 0.0502], ["Si", 0.5003, 0.3338, 0.0502], ["Si", 0.6648, 0.666, 0.0512], ["Si", 0.8331, 0.9993, 0.0518], ["Si", 0.665, 0.1665, 0.052], ["Si", 0.8335, 0.5002, 0.0519], ["Si", 0.0019, 0.8346, 0.0515], ["Si", 0.0012, 0.3348, 0.0517], ["C", 0.1667, 0.5, 0.0638], ["C", 0.3333, 0.8333, 0.0638], ["C", 0.1667, 1.0, 0.0638], ["C", 0.3333, 0.3333, 0.0638], ["C", 0.5, 0.6667, 0.0638], ["C", 0.5, 0.1667, 0.0638], ["C", 0.6667, 0.5, 0.0638], ["C", 0.8333, 0.8333, 0.0638], ["C", 0.6667, 1.0, 0.0638], ["C", 0.8333, 0.3333, 0.0638], ["C", 0.0, 0.6667, 0.0638], ["C", 0.0, 0.1667, 0.0638], ["Si", 0.1667, 0.5, 0.1023], ["Si", 0.3333, 0.8333, 0.1023], ["Si", 0.1667, 1.0, 0.1023], ["Si", 0.3333, 0.3333, 0.1023], ["Si", 0.5, 0.6667, 0.1023], ["Si", 0.5, 0.1667, 0.1023], ["Si", 0.6667, 0.5, 0.1023], ["Si", 0.8333, 0.8333, 0.1023], ["Si", 0.6667, 1.0, 0.1023], ["Si", 0.8333, 0.3333, 0.1023], ["Si", 0.0, 0.6667, 0.1023], ["Si", 0.0, 0.1667, 0.1023], ["C", 0.1667, 0.6667, 0.1151], ["C", 0.3333, 0.0, 0.1151], ["C", 0.1667, 0.1667, 0.1151], ["C", 0.3333, 0.5, 0.1151], ["C", 0.5, 0.8333, 0.1151], ["C", 0.5, 0.3333, 0.1151], ["C", 0.6667, 0.6667, 0.1151], ["C", 0.8333, 0.0, 0.1151], ["C", 0.6667, 0.1667, 0.1151], ["C", 0.8333, 0.5, 0.1151], ["C", 0.0, 0.8333, 0.1151], ["C", 0.0, 0.3333, 0.1151], ["Si", 0.1667, 0.6667, 0.1535], ["Si", 0.3333, 0.0, 0.1535], ["Si", 0.1667, 0.1667, 0.1535], ["Si", 0.3333, 0.5, 0.1535], ["Si", 0.5, 0.8333, 0.1535], ["Si", 0.5, 0.3333, 0.1535], ["Si", 0.6667, 0.6667, 0.1535], ["Si", 0.8333, 0.0, 0.1535], ["Si", 0.6667, 0.1667, 0.1535], ["Si", 0.8333, 0.5, 0.1535], ["Si", 0.0, 0.8333, 0.1535], ["Si", 0.0, 0.3333, 0.1535], ["C", 1.0, 0.5, 0.1661], ["C", 0.1667, 0.8333, 0.1661], ["C", 0.0, 0.0, 0.1661], ["C", 0.1667, 0.3333, 0.1661], ["C", 0.3333, 0.6667, 0.1661], ["C", 0.3333, 0.1667, 0.1661], ["C", 0.5, 0.5, 0.1661], ["C", 0.6667, 0.8333, 0.1661], ["C", 0.5, 1.0, 0.1661], ["C", 0.6667, 0.3333, 0.1661], ["C", 0.8333, 0.6667, 0.1661], ["C", 0.8333, 0.1667, 0.1661], ["Si", 1.0, 0.5, 0.2046], ["Si", 0.1667, 0.8333, 0.2046], ["Si", 0.0, 0.0, 0.2046], ["Si", 0.1667, 0.3333, 0.2046], ["Si", 0.3333, 0.6667, 0.2046], ["Si", 0.3333, 0.1667, 0.2046], ["Si", 0.5, 0.5, 0.2046], ["Si", 0.6667, 0.8333, 0.2046], ["Si", 0.5, 1.0, 0.2046], ["Si", 0.6667, 0.3333, 0.2046], ["Si", 0.8333, 0.6667, 0.2046], ["Si", 0.8333, 0.1667, 0.2046], ["C", 0.1667, 0.6667, 0.2174], ["C", 0.3333, 0.0, 0.2174], ["C", 0.1667, 0.1667, 0.2174], ["C", 0.3333, 0.5, 0.2174], ["C", 0.5, 0.8333, 0.2174], ["C", 0.5, 0.3333, 0.2174], ["C", 0.6667, 0.6667, 0.2174], ["C", 0.8333, 0.0, 0.2174], ["C", 0.6667, 0.1667, 0.2174], ["C", 0.8333, 0.5, 0.2174], ["C", 0.0, 0.8333, 0.2174], ["C", 0.0, 0.3333, 0.2174], ["H", 0.1667, 0.6667, 0.2392], ["H", 0.3333, 0.0, 0.2392], ["H", 0.1667, 0.1667, 0.2392], ["H", 0.3333, 0.5, 0.2392], ["H", 0.5, 0.8333, 0.2392], ["H", 0.5, 0.3333, 0.2392], ["H", 0.6667, 0.6667, 0.2392], ["H", 0.8333, 0.0, 0.2392], ["H", 0.6667, 0.1667, 0.2392], ["H", 0.8333, 0.5, 0.2392], ["H", 0.0, 0.8333, 0.2392], ["H", 0.0, 0.3333, 0.2392], ["Sr", 0.3256, 0.5009, 0.6877], ["O", 0.9308, 0.6852, 0.6491], ["O", 0.7235, 0.9355, 0.9045], ["Sr", 0.8214, 0.1702, 0.8786], ["Sr", 0.3152, 0.3182, 0.6226], ["Sr", 0.1639, 0.6585, 0.6253], ["Sr", 0.4575, 0.8458, 0.8122], ["O", 0.1569, 0.8394, 0.592], ["O", 0.3713, 0.675, 0.9003], ["O", 0.9773, 0.0936, 0.7744], ["O", 0.3108, 0.2525, 0.9073], ["O", 0.5051, 0.4907, 0.5913], ["O", 0.6003, 0.7909, 0.8405], ["O", 0.0057, 0.4155, 0.9057], ["O", 0.7126, 0.2583, 0.6457], ["O", 0.0025, 0.7796, 0.9134], ["Sr", 0.7421, 0.7245, 0.6806], ["Sr", 0.83, 0.5107, 0.8934], ["Sr", 0.6671, 0.0193, 0.6253], ["O", 0.3313, 0.6671, 0.9645], ["O", 0.6593, 0.2467, 0.8986], ["Sr", 0.0736, 0.7504, 0.6916], ["O", 0.5171, 0.0364, 0.9669], ["Sr", 0.8789, 0.3293, 0.6873], ["O", 0.2859, 0.1752, 0.7648], ["Lu", 0.1631, 0.2502, 0.7426], ["Sr", 0.3507, 0.0076, 0.6219], ["Sr", 0.5056, 0.9057, 0.6924], ["Sr", 0.044, 0.084, 0.6827], ["O", 0.98, 0.4915, 0.5915], ["Sr", 0.2327, 0.2519, 0.8618], ["O", 0.9727, 0.2104, 0.7172], ["O", 0.6819, 0.6329, 0.8853], ["O", 0.5964, 0.1783, 0.7769], ["Sr", 0.9496, 0.8689, 0.6179], ["Sr", 0.9705, 0.3106, 0.6203], ["Sr", 0.7741, 0.0939, 0.7496], ["O", 0.6078, 0.1704, 0.7135], ["O", 0.9379, 0.5313, 0.7167], ["Sr", 0.1394, 0.6674, 0.9336], ["Sr", 0.3141, 0.455, 0.9341], ["O", 0.1719, 0.8451, 0.9662], ["Lu", 0.5136, 0.6523, 0.7504], ["O", 0.95, 0.8663, 0.7096], ["Sr", 0.7329, 0.4789, 0.6247], ["Sr", 0.7357, 0.3983, 0.745], ["Sr", 0.4636, 0.2527, 0.6816], ["O", 0.5205, 0.4902, 0.656], ["O", 0.417, 0.8342, 0.6466], ["Sr", 0.511, 0.6765, 0.6214], ["O", 0.9985, 0.5072, 0.9673], ["O", 0.7057, 0.3427, 0.9674], ["O", 0.5105, 0.0119, 0.5896], ["O", 0.5451, 0.7095, 0.7095], ["Sr", 0.5035, 0.1772, 0.8598], ["O", 0.9205, 0.4146, 0.7824], ["O", 0.6853, 0.8405, 0.5909], ["O", 0.9728, 0.9785, 0.9662], ["O", 0.8232, 0.1493, 0.5886], ["Sr", 0.0202, 0.8459, 0.8662], ["O", 0.1495, 0.3139, 0.5906], ["Sr", 0.6579, 0.6025, 0.8338], ["O", 0.2456, 0.044, 0.8467], ["Sr", 0.3721, 0.0215, 0.7475], ["Sr", 0.9014, 0.8203, 0.7565], ["O", 0.2482, 0.1079, 0.6525], ["O", 0.3275, 0.657, 0.5914], ["Sr", 0.1555, 0.3946, 0.8031], ["Lu", 0.5798, 0.7552, 0.8816], ["Sr", 0.1434, 0.0191, 0.8013], ["O", 0.1302, 0.4479, 0.6562], ["O", 0.6567, 0.3777, 0.8268], ["Sr", 0.166, 0.5493, 0.866], ["Sr", 0.4803, 0.3503, 0.7896], ["O", 0.9059, 0.817, 0.8194], ["Sr", 0.5212, 0.2822, 0.9358], ["O", 0.2832, 0.4803, 0.7543], ["O", 0.3713, 0.4065, 0.8253], ["Sr", 0.1603, 0.0268, 0.9359], ["Sr", 0.8207, 0.9893, 0.8174], ["O", 0.5206, 0.5029, 0.9638], ["O", 0.8179, 0.9382, 0.6517], ["O", 0.1268, 0.8228, 0.7723], ["Sr", 0.5136, 0.8721, 0.9374], ["O", 0.2258, 0.6331, 0.8173], ["O", 0.3314, 0.1757, 0.9672], ["Sr", 0.888, 0.2825, 0.9458], ["O", 0.6502, 0.5685, 0.7605], ["O", 0.6669, 0.8406, 0.9666], ["Lu", 0.7422, 0.2675, 0.8085], ["O", 0.3334, 0.1673, 0.59], ["Sr", 0.1366, 0.6155, 0.7495], ["Sr", 0.7959, 0.7818, 0.9345], ["O", 0.2784, 0.272, 0.7062], ["O", 0.6059, 0.8505, 0.7719], ["O", 0.6578, 0.0938, 0.8365], ["O", 0.2925, 0.81, 0.7175], ["O", 0.9929, 0.6185, 0.858], ["Sr", 0.0079, 0.6433, 0.8101], ["O", 0.8274, 0.6619, 0.5901], ["O", 0.0091, 0.2291, 0.8423], ["O", 0.1271, 0.314, 0.9657]]}, "definitions": "The barrier for holes is the channel's valence edge less the insulator's, and that for electrons is the insulator's conduction edge less the channel's. By our own rule, the glass's valence edge passes over one filled level for every 20 anions, which in oxides usually puts it 0.2 to 0.7 eV under the highest, and with nitrogen can put it further. Its conduction edge passes over up to as many empty levels that are spread over fewer than ten atoms.", "run_times": ["r²SCAN and HSE06 on the channel's crystal (8 atoms): 8 s on 16 vCPUs (Intel Xeon).", "melt, quench and vibrations of the glass with PET-MAD, 6 runs (90 atoms): 527 to 1,215 s each on 4 vCPUs (Intel Xeon).", "r²SCAN relaxation of the glass in the DFT code, 6 runs (90 atoms): 305 to 1,094 s each on 16 vCPUs (Intel Xeon).", "levels of the glass in the DFT code, once with HSE06 and twice with dielectric-dependent PBE0, 6 runs (90 atoms): 444 to 927 s each on 16 vCPUs (Intel Xeon).", "melt and quench of the insulator on the channel with PET-MAD, 10 runs (270 atoms): 503 to 1,944 s each on 16 vCPUs (AMD EPYC, Intel Xeon).", "r²SCAN relaxation of the stack in the DFT code, 10 runs (366 atoms): 303 to 903 s each on 16 vCPUs (Intel Xeon)."]}